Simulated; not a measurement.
{"material": "amorphous Si₅₈H₄₂ at 1.839 g/cm³", "family": "covalent amorphous films", "design": {"base": "Si", "second": "H", "second_percent": 42, "third": null, "third_percent": 0, "fourth": null, "fourth_percent": 0, "packing": 88}, "nominal_atomic_percent": {"H": 42.0, "Si": 58.0}, "method": "One cell of this glass, which learned potentials quenched from the melt and DFT then relaxed. One cell's values scatter about the glass's. Springs hindered gas molecules from forming while it was hot, and where there is Si they also hinder any O from bonding to C or H. The density is an input. So fast a quench leaves far more dangling bonds than a real film has, and the composition may really crystallise or unmix. VASP then calculated the cells in r²SCAN+rVV10 at one k-point, without spin. A cell counts as relaxed if no force is over 0.15 eV/Å. A learned potential proposes how the ions follow a strain or a field, and directions in which it slides are pinned. That can leave one cell's modulus a fifth too high. The moduli are Voigt's averages, an upper bound. Neighbours are counted within 0.4 Å of the sum of their covalent radii but not across four-membered rings, and their means are over the atoms other than hydrogen. The mean bond length averages each kind of bond's median, and leaves out bonds to hydrogen. The formation energy is from the elements' crystals and molecules, whose runs had their own cutoff and k-meshes, with no correction. The electrons' responses are plain r²SCAN's. The spectrum is of independent electrons on a finer mesh, with the empty bands raised by HSE06's shift. The index is at 633 nm, from ε∞ in a finite field, with that spectrum's dispersion. A defect's absorption can pull a cell's index below √ε∞.", "check_against_measurements": {"summary": "Against measurements on deposited films, at their measured densities, this method's mean error, and its root-mean-square error in a change, were: Young's modulus 15% high and 31% (9 cases, and 4 with no value); index 31% high and 76% (10 cases, and 7 with no value); dielectric constant κ 4% low and 23% (13 cases, and 1 with no value). Over amorphous materials of all sorts, they were 1% high and 2% for 50 bond lengths, and 1% high and 13% for 53 coordination numbers. The index did no better than predicting no change. No formation energy or thermal conductivity was compared.", "properties": {"Young's modulus": {"bar": "missed, with an error in a change of 31%, against a bar of 22% and 143% for predicting no change", "least_change_taken_as_resolved": "37%"}, "dielectric constant κ": {"bar": "missed, with an error in a change of 23%, against a bar of 15% and 40% for predicting no change", "least_change_taken_as_resolved": "27%"}, "mean bond length": {"bar": "missed, with an error in a change of 2.7% among films, against a bar of 2% and 22% for predicting no change", "least_change_taken_as_resolved": "4%"}, "mean coordination number": {"bar": "missed, with an error in a change of 13% (15% among films), against a bar of 10% and 69% for predicting no change", "least_change_taken_as_resolved": "17%"}}, "failed": {"refractive index": "an error in a change of 76%, against a bar of 3.5% and 18% for predicting no change"}}, "atoms_in_the_cell": {"H": 60, "Si": 83}, "density_g_per_cm3": 1.839, "youngs_modulus_gpa": 59.682, "mean_coordination": 3.976, "mean_bond_length_angstrom": 2.343, "formation_energy_ev_per_atom": 0.186, "pressure_gpa": 0.802, "static_dielectric_constant": 9.542, "refractive_index": 3.123, "bulk_modulus_gpa": 39.489, "shear_modulus_gpa": 23.909, "electronic_dielectric_constant": 8.133, "hse06_gap_between_levels_at_gamma_ev": 1.044, "failures": [], "structure_from_the_learned_potential": {"cubic_cell_side_angstrom": 12.926, "positions_angstrom": {"H": [[2.521, 2.06, 12.687], [11.47, 5.283, 2.896], [3.364, 6.507, 10.065], [8.219, 9.597, 0.702], [11.443, 10.407, 1.788], [2.004, 12.883, 0.343], [12.847, 6.471, 7.67], [8.693, 7.234, 0.677], [0.455, 4.707, 11.52], [7.3, 11.034, 12.074], [5.679, 11.064, 10.493], [3.326, 8.487, 8.642], [4.923, 5.461, 2.879], [4.243, 6.603, 7.023], [2.697, 4.68, 3.937], [3.262, 2.228, 7.513], [9.791, 7.056, 11.571], [12.305, 8.271, 7.049], [11.092, 6.066, 7.021], [0.676, 6.279, 3.02], [9.329, 11.825, 2.047], [8.659, 6.388, 4.833], [6.819, 6.618, 12.269], [3.033, 4.512, 7.528], [8.424, 9.814, 5.82], [8.085, 7.618, 6.817], [12.023, 7.864, 0.008], [7.399, 9.945, 9.95], [12.046, 3.971, 1.009], [10.301, 7.735, 3.485], [11.409, 12.777, 1.313], [2.254, 7.042, 11.827], [6.81, 6.263, 1.738], [1.839, 11.191, 1.418], [9.934, 8.212, 6.891], [1.168, 9.002, 10.751], [10.791, 6.078, 0.811], [2.61, 1.498, 10.022], [9.068, 5.651, 2.409], [11.886, 6.383, 11.549], [2.645, 6.917, 6.243], [11.933, 3.882, 4.829], [6.619, 9.094, 2.14], [12.914, 5.626, 5.26], [6.269, 4.171, 3.805], [1.664, 6.964, 9.211], [8.401, 2.142, 7.707], [0.845, 9.48, 12.832], [4.083, 12.644, 8.923], [8.278, 5.963, 9.688], [7.961, 4.668, 11.385], [12.417, 1.562, 10.064], [10.568, 7.409, 9.406], [11.3, 11.714, 3.585], [12.774, 8.732, 8.86], [5.653, 9.362, 5.745], [5.91, 6.942, 5.426], [8.383, 7.773, 3.057], [0.527, 3.93, 3.207], [12.796, 0.063, 11.875]], "Si": [[5.673, 8.168, 4.634], [11.143, 8.89, 6.383], [7.68, 8.477, 9.94], [12.326, 0.131, 10.459], [11.119, 11.178, 6.73], [0.832, 11.711, 9.216], [4.523, 2.02, 6.739], [10.307, 11.859, 4.679], [2.485, 2.975, 10.186], [2.461, 4.591, 0.763], [2.648, 1.699, 2.859], [0.697, 5.93, 8.794], [7.017, 7.786, 7.833], [5.435, 0.561, 8.342], [10.268, 2.295, 2.998], [7.475, 1.426, 4.537], [6.132, 11.994, 1.725], [4.476, 11.036, 11.386], [10.762, 3.666, 10.066], [11.041, 9.98, 11.342], [12.164, 2.668, 0.285], [4.884, 12.108, 3.933], [3.57, 0.953, 4.863], [2.1, 6.886, 0.382], [6.77, 2.867, 0.652], [2.136, 10.055, 6.163], [12.284, 5.337, 10.587], [8.497, 4.141, 12.672], [6.917, 10.238, 0.361], [3.987, 7.857, 1.313], [5.399, 6.074, 7.778], [4.743, 5.969, 9.997], [1.328, 11.186, 2.817], [1.25, 3.315, 12.147], [8.059, 1.852, 2.349], [8.973, 0.395, 12.028], [5.049, 9.065, 12.55], [0.461, 2.771, 6.67], [11.946, 1.081, 1.962], [9.735, 1.154, 4.971], [10.891, 4.304, 3.839], [12.495, 9.655, 2.532], [7.004, 11.87, 7.564], [0.75, 0.458, 3.401], [9.826, 1.369, 7.285], [9.428, 12.159, 8.181], [3.104, 11.436, 9.543], [8.334, 10.628, 4.559], [1.792, 3.975, 8.156], [7.089, 3.7, 4.952], [10.162, 4.916, 7.094], [10.119, 2.522, 12.026], [0.301, 8.362, 0.719], [4.775, 4.138, 0.268], [9.012, 4.825, 9.079], [3.072, 0.938, 0.661], [1.219, 0.715, 5.721], [0.524, 11.694, 6.901], [6.759, 12.223, 5.252], [7.434, 8.856, 3.347], [5.93, 3.938, 6.917], [5.362, 5.998, 1.551], [3.658, 8.403, 3.582], [9.893, 8.125, 10.542], [2.064, 7.857, 5.246], [0.248, 6.767, 4.357], [9.328, 5.938, 0.979], [3.159, 10.584, 4.112], [10.195, 11.983, 10.446], [5.893, 9.761, 7.371], [5.017, 12.847, 12.793], [6.057, 2.139, 9.974], [4.594, 3.809, 10.834], [0.039, 9.641, 10.018], [11.496, 8.318, 4.144], [9.049, 4.973, 5.073], [8.378, 12.741, 1.356], [6.772, 1.206, 11.923], [1.972, 3.893, 2.906], [3.619, 9.789, 7.977], [6.071, 7.417, 11.262], [7.448, 3.223, 8.507], [11.368, 2.99, 7.841]]}}, "structure_relaxed_by_dft": {"cubic_cell_side_angstrom": 12.926, "positions_angstrom": {"H": [[2.757, 2.198, 12.716], [11.428, 5.362, 2.862], [3.288, 6.65, 10.023], [8.177, 9.558, 0.694], [11.553, 10.484, 1.665], [1.892, 0.132, 0.303], [12.789, 6.329, 7.624], [8.608, 7.243, 0.685], [0.482, 4.875, 11.571], [7.23, 11.086, 12.137], [5.642, 11.047, 10.525], [3.429, 8.514, 8.669], [4.914, 5.518, 2.999], [4.24, 6.704, 7.049], [2.631, 4.703, 4.009], [3.343, 2.01, 7.636], [9.675, 6.974, 11.572], [12.434, 8.185, 6.83], [11.009, 6.053, 7.013], [0.76, 6.276, 2.958], [9.294, 11.837, 2.046], [8.65, 6.379, 4.913], [6.723, 6.582, 12.303], [3.177, 4.484, 7.764], [8.519, 9.8, 5.819], [8.146, 7.596, 6.923], [12.096, 7.85, 12.84], [7.32, 9.958, 9.983], [11.942, 4.036, 1.027], [10.354, 7.747, 3.288], [11.421, 12.817, 1.268], [2.414, 7.0, 11.885], [6.812, 6.284, 1.805], [1.986, 11.249, 1.42], [10.03, 8.109, 6.775], [0.835, 8.672, 10.602], [10.753, 6.125, 0.751], [2.542, 1.472, 10.238], [9.042, 5.612, 2.378], [11.805, 6.385, 11.499], [2.569, 6.817, 6.248], [11.924, 3.95, 4.805], [6.642, 9.036, 2.169], [12.91, 5.661, 5.196], [6.232, 4.063, 3.831], [1.601, 7.017, 9.116], [8.76, 2.154, 7.405], [0.98, 9.475, 12.681], [3.69, 12.746, 9.064], [8.253, 5.772, 9.532], [7.883, 4.676, 11.352], [12.4, 1.453, 10.053], [10.44, 7.43, 9.423], [11.367, 11.608, 3.49], [12.32, 8.775, 8.769], [5.635, 9.458, 5.767], [5.966, 7.003, 5.515], [8.373, 7.688, 3.136], [0.444, 3.866, 3.263], [12.759, 0.013, 11.923]], "Si": [[5.71, 8.227, 4.72], [11.221, 8.823, 6.258], [7.597, 8.485, 10.008], [12.291, 0.036, 10.502], [11.195, 11.104, 6.664], [0.762, 11.54, 9.299], [4.561, 2.019, 6.767], [10.408, 11.824, 4.6], [2.402, 2.956, 10.278], [2.392, 4.602, 0.855], [2.656, 1.711, 2.886], [0.709, 5.892, 8.752], [7.024, 7.771, 7.882], [6.108, 0.983, 8.192], [10.294, 2.33, 2.953], [7.597, 1.411, 4.574], [6.127, 12.01, 1.751], [4.424, 11.036, 11.405], [10.817, 3.565, 10.003], [10.917, 9.961, 11.494], [12.094, 2.73, 0.305], [4.931, 12.104, 3.952], [3.613, 0.951, 4.878], [2.132, 6.891, 0.427], [6.738, 2.874, 0.677], [2.163, 10.028, 6.194], [12.247, 5.338, 10.548], [8.446, 4.163, 12.633], [6.883, 10.239, 0.407], [3.992, 7.878, 1.396], [5.363, 6.101, 7.809], [4.636, 6.03, 10.02], [1.393, 11.208, 2.795], [1.12, 3.456, 12.15], [8.074, 1.879, 2.351], [8.905, 0.401, 11.986], [4.995, 9.091, 12.604], [0.655, 2.911, 6.48], [11.986, 1.099, 1.942], [9.875, 1.123, 4.902], [10.891, 4.346, 3.799], [12.573, 9.685, 2.416], [7.175, 11.897, 7.535], [0.767, 0.455, 3.437], [10.043, 1.373, 7.19], [9.576, 12.152, 8.112], [3.059, 11.486, 9.575], [8.424, 10.608, 4.548], [1.858, 3.923, 8.199], [7.073, 3.663, 4.999], [10.205, 4.804, 7.04], [10.067, 2.524, 12.007], [0.365, 8.409, 0.599], [4.724, 4.189, 0.371], [9.007, 4.608, 8.977], [3.048, 1.002, 0.667], [1.285, 0.69, 5.78], [0.565, 11.653, 6.96], [6.848, 12.211, 5.226], [7.476, 8.835, 3.375], [5.902, 3.963, 6.975], [5.357, 6.023, 1.655], [3.675, 8.417, 3.655], [9.803, 8.107, 10.608], [2.069, 7.828, 5.272], [0.272, 6.785, 4.271], [9.291, 5.955, 0.95], [3.18, 10.603, 4.155], [10.141, 11.923, 10.443], [5.962, 9.803, 7.436], [4.969, 12.833, 12.825], [5.919, 2.356, 10.114], [4.427, 3.921, 10.964], [12.695, 9.529, 9.998], [11.528, 8.333, 3.99], [9.037, 4.943, 5.05], [8.369, 12.775, 1.339], [6.682, 1.222, 11.928], [1.9, 3.887, 2.998], [3.659, 9.841, 8.02], [5.984, 7.424, 11.319], [7.368, 3.016, 8.505], [11.587, 2.985, 7.75]]}}, "run_times": ["melt and quenches on learned NEPs in LAMMPS, and an anneal on PET-MAD-S 1.6, 6 runs (142 to 143 atoms): 5,022 to 6,532 s each on 4 vCPUs (AMD EPYC).", "r²SCAN+rVV10 relaxation in VASP, 6 runs (142 to 143 atoms): 341 to 972 s each on 16 vCPUs (AMD EPYC).", "r²SCAN response to a field in VASP, 4 runs (143 atoms): 613 to 940 s each on 16 vCPUs (AMD EPYC).", "r²SCAN+rVV10 force constants in VASP, 4 runs (143 atoms): 424 to 591 s each on 16 vCPUs (AMD EPYC, Intel Xeon).", "r²SCAN+rVV10 elastic constants in VASP, 6 runs (142 to 143 atoms): 470 to 1,108 s each on 16 vCPUs (AMD EPYC, Intel Xeon).", "HSE06 levels in VASP, 4 runs (143 atoms): 88 to 121 s each on 16 vCPUs (AMD EPYC).", "r²SCAN optical spectrum in VASP, 4 runs (143 atoms): 286 to 498 s each on 16 vCPUs (AMD EPYC, Intel Xeon)."]}